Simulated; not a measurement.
{"formula": "CaPt3AuB", "space_group": "P6/mmm", "property": "plasma frequency and Fermi velocity", "method": {"name": "r²SCAN", "program": "The DFT code and BoltzTraP2 26.3.1", "known_error": "In our tests on 28 metals, its plasma frequencies missed the measured ones by 13% in the median and were mostly too high, most of all in the magnets Fe and FeSn, at 1.7 and 2.6 times the measured."}, "notes": ["BoltzTraP2 interpolated the bands from 549 irreducible k-points. The sums over the Fermi surface are at 300 K, without spin–orbit coupling. The plasma frequency is Drude's, unscreened. All electrons are taken to have one mean free path λ, which isn't calculated. Correlations that make electrons heavier are left out."], "values": {"plasma_frequency_eV": 4.63, "rms_fermi_velocity_1e5_m_per_s": 7.45, "resistivity_times_mean_free_path_1e-16_ohm_m2": 18.0, "lowest_plasma_frequency_eV": 3.45, "highest_plasma_frequency_eV": 6.36, "resistivity_times_mean_free_path_along_best_axis_1e-16_ohm_m2": 10.4, "resistivity_times_mean_free_path_along_worst_axis_1e-16_ohm_m2": 28.2}, "structure": {"cell": {"a": 5.519, "c": 7.57}, "sites": [["Ca", "1a", 0, 0, 0], ["Ca", "1b", 0, 0, 0.5], ["Pt", "6i", 0.5, 0, 0.306], ["Au", "2c", "1/3", "2/3", 0], ["B", "2d", "1/3", "2/3", 0.5]], "relaxed_in": "r²SCAN", "starting_structure": "a calculated one, made by putting other elements into a structure from the Materials Project or the Crystallography Open Database and relaxing it with the learned potential PET-OMat"}, "ground_state": {"method": "r²SCAN", "program": "dft", "energy_above_hull_meV_per_atom": 0, "magnetic_order": "none"}, "notes_on_the_results": {"notes": ["The plasma frequency is 3.45 eV in the ab plane and 6.36 along c, with a root mean square of 4.63. On their own k-mesh, these sums have 0.25 states per eV and atom at the Fermi level.", "The resistivity times λ is 28.2 × 10⁻¹⁶ Ω m² in the ab plane and 10.4 along c, with a harmonic mean of 18.0."]}, "run_times": {"this_property": ["r²SCAN single point with band energies (12 atoms, 294 k-points, bands at 48 k-points): 17 s on 4 vCPUs (AMD EPYC).", "r²SCAN single point with band energies, 6 runs (12 atoms, 294 k-points): from 11 s (bands at 95 k-points) to 28 s (bands at 320 k-points) on 16 vCPUs, summing to 2.0 min.", "BoltzTraP2, band interpolation and Boltzmann transport, 4 runs (12 atoms, 5 bands): from 6 s (48 irreducible k-points) to 7 s (549 irreducible k-points) on 4 vCPUs (AMD EPYC), summing to 27 s.", "Together these used 35 vCPU-minutes."]}}